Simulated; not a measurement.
{"formula": "Cu2MnTe3", "space_group": "P2_1/m", "property": "electric field gradients and quadrupole couplings", "method": {"name": "r²SCAN+rVV10", "program": "dft", "known_error": "In our tests on 74 crystals, none a known magnet or with a U, 83 quadrupole couplings lay typically 10% from the measured ones, but small ones can be far off, and in four salts with nearly degenerate d orbitals Fe's Mössbauer splittings were mostly 1.6 to 3 times too large."}, "notes": ["The gradients are for atoms at rest. Vzz is the tensor's principal value of largest size. A coupling is the size of eQVzz/h, for the isotope's tabulated quadrupole moment Q (Stone, IAEA, INDC(NDS)-0833, 2021). A site's number counts its element's sites in the structure's order.", "Spin–orbit coupling is left out, which can move the gradients at and beside Te. In our tests it moved some heavy elements' by next to nothing, and Bi's in Bi₂Se₃ by over half.", "The gradients are those of the magnetic state, whose order, uneven filling of the orbitals or slight distortion can give a site a gradient or an asymmetry that the structure's symmetry forbids. Where it makes a site's atoms differ, the largest is given. An NQR line leaves out the hyperfine field of that order, which would split it.", "The remaining notes are on the crystal's structure and ground state.", "r²SCAN+rVV10 can give a metal moments that are too large, or that the real one lacks, and can choose the wrong order."], "caution": "Some of these results are doubtful; see the notes after them.", "structure": {"cell": {"a": 7.477, "b": 3.785, "c": 10.224, "beta": 103.55}, "sites": [["Cu", "2e", 0.0438, 0.25, 0.4275], ["Cu", "2e", 0.5875, 0.25, 0.0809], ["Mn", "2e", 0.2211, 0.25, 0.7048], ["Te", "2e", 0.5827, 0.25, 0.8266], ["Te", "2e", 0.7176, 0.25, 0.4862], ["Te", "2e", 0.9426, 0.25, 0.1676]], "relaxed_in": "r²SCAN+rVV10", "starting_structure": "a calculated one from the Alexandria database"}, "values": {"sites": {"Cu1": {"Vzz_1e21_V_per_m2": -1.63, "asymmetry": 0.64, "Vzz_axis": "towards a neighbouring Te", "isotope": "63Cu", "quadrupole_coupling_size_MHz": 8.68, "highest_NQR_line_MHz": 4.63}, "Cu2": {"Vzz_1e21_V_per_m2": 0.96, "asymmetry": 0.84, "Vzz_axis": "at 51° to its shortest bond (to Te)", "isotope": "63Cu", "quadrupole_coupling_size_MHz": 5.12, "highest_NQR_line_MHz": 2.84}, "Mn": {"Vzz_1e21_V_per_m2": -0.96, "asymmetry": 0.05, "isotope": "55Mn", "quadrupole_coupling_size_MHz": 7.64, "highest_NQR_line_MHz": 2.29}, "Te1": {"Vzz_1e21_V_per_m2": -13.0, "asymmetry": 0.8}, "Te2": {"Vzz_1e21_V_per_m2": -11.6, "asymmetry": 0.34}, "Te3": {"Vzz_1e21_V_per_m2": -4.99, "asymmetry": 0.94}}}, "ground_state": {"method": "r²SCAN+rVV10", "program": "dft", "energy_above_hull_meV_per_atom": 15, "magnetic_order": "ferromagnetic"}, "notes_on_the_results": {"notes": ["At Cu2, a coarser mesh of k-points changes the gradient by 10%.", "By Löwdin's projections, Cu1's d orbitals hold 9.76 electrons, and dxy + dx²−y² − (dxz + dyz)/2 − dz² is −0.02, with z along the axis of Vzz; Cu2's d orbitals hold 9.75 electrons, and dxy + dx²−y² − (dxz + dyz)/2 − dz² is +0.04, with z along the axis of Vzz. These counts move charge from anions to cations, so they compare only between sites with like neighbours, and to about 0.03 electron. A positive imbalance makes Vzz more positive, but uneven p orbitals, which aren't counted, often outweigh it.", "At Mn, Te1, Te2 and Te3, a coarser mesh of k-points may change the gradient by up to a quarter, or by 0.04 × 10²¹ V/m² where it is small.", "Where the asymmetry is near 1, Vzz's sign and axis say little."]}, "run_times": {"this_property": ["r²SCAN+rVV10 single point with electric field gradients, 2 runs (12 atoms, spin-polarised): 79 s (320 k-points) and 2.4 min (700 k-points) on 16 vCPUs (AMD EPYC).", "r²SCAN+rVV10 single point (12 atoms, 320 k-points, spin-polarised): 94 s on 16 vCPUs (AMD EPYC).", "Together these used 84 vCPU-minutes."]}}